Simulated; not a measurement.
{"formula": "Fe2Pd9Te", "space_group": "P4/mmm", "property": "magnetic ground state among collinear orders", "method": {"name": "r²SCAN", "program": "dft", "known_error": "On metals of V to Ni other than oxides and halides in our tests, it told rightly whether a magnet has a net moment or is an antiferromagnet in 82 of 96, made strong magnets' net moments 14% too large on average, and gave moments to 13 of 22 that have no magnetic order. Its competing phases and elements may have used any of our builds. Put on one zero, their energies agreed within 0.13 meV per atom in nine of ten, but about one magnetic run in fifty ended in another state."}, "notes": ["The moments are spins alone, and a site's is that within a sphere whose radius is about 0.4 of its atom's shortest bond.", "A label such as Pd2 counts that element's sites, in the structure's order.", "The values with spin–orbit coupling rest on a further run, with no atom moved and the spins started along c. All the others leave it out.", "Plain r²SCAN's moments in the antiferromagnetic metals that we tested were about right where the measured ones are large, but 1 to 2 μB too high where those are about 2 μB or less. Plain r²SCAN also gives moments, small or large, to many metals that have no magnetic order."], "caution": "Some of these results are doubtful; see the notes after them.", "structure": {"cell": {"a": 3.921, "c": 11.861}, "sites": [["Fe", "2g", 0, 0, 0.3405], ["Pd", "1c", 0.5, 0.5, 0], ["Pd", "2e", 0, 0.5, 0.5], ["Pd", "2h", 0.5, 0.5, 0.3406], ["Pd", "4i", 0, 0.5, 0.1823], ["Te", "1a", 0, 0, 0]], "relaxed_in": "r²SCAN", "starting_structure": "a calculated one from the Alexandria database"}, "values": {"magnetic_order": "antiferromagnetic", "kind_of_order_is_decided_in_this_method": false, "net_moment_μB_per_formula_unit": 0.0, "site_moments_μB": {"Fe": [3.6, -3.6], "Pd2": [0.35, -0.35], "Pd3": [0.33, -0.33], "Pd4": [0.24, -0.24]}, "with_spin_orbit": {"sizes_of_spin_moments_μB": {"Fe": 3.6, "Pd": {"from": 0.0, "to": 0.35}}}, "without_it_on_the_same_k_points": {"sizes_of_spin_moments_μB": {"Fe": 3.6, "Pd": {"from": 0.0, "to": 0.35}}}, "list_of_orders": [{"order": "the ground state's order (spins opposed in none of the Fe–Fe pairs at 3.78 Å, none at 3.92 Å and all at 8.08 Å)", "energy_meV_per_magnetic_atom": -6.4}, {"order": "parallel spins", "energy_meV_per_magnetic_atom": 0}, {"order": "spins opposed in all of the Fe–Fe pairs at 3.78 Å, none at 3.92 Å and none at 8.08 Å", "energy_meV_per_magnetic_atom": 44}, {"order": "spins opposed in all of the Fe–Fe pairs at 3.78 Å, none at 3.92 Å and all at 8.08 Å", "energy_meV_per_magnetic_atom": 48}]}, "ground_state": {"method": "r²SCAN", "program": "dft", "energy_above_hull_meV_per_atom": 47}, "notes_on_the_results": {"notes": ["By their coarse meshes of k-points, the list's energies can be several meV off.", "The magnetic order is undecided, since the lowest states are too close to rank with confidence. One of them has a net moment of 9.3 μB per formula unit, and the values are for another. Spins are parallel out to 7.84 Å, and opposed in all of the Fe–Fe pairs at 8.08 Å and in none at 8.71 Å. The spins form (001) layers 3.8 to 8.1 Å apart, two up and two down. The pairs that Te bridges at over 140° are Pd–Te–Pd at 5.84 Å (180°), all opposed.", "This is the lowest state found from 15 collinear starts. The list's distances and energies, per Fe, are from rougher runs with fewer k-points, on the structure relaxed from parallel spins. With the full k-points, and relaxed only where that promised a gain, this state lies 2.4 meV per Fe below parallel spins. Relaxing this order promised next to no gain, so its structure is the one to which the parallel start relaxed. The list leaves out further states, from +52 up."]}}